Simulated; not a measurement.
{"formula": "Cr(SO4)F", "space_group": "P-1", "property": "band gap and magnetic moments under pressure", "method": {"name": "r²SCAN+U (U = 1 eV on Cr), from cells of slightly less and more volume with the shape and atoms relaxed, at 0 K", "program": "dft", "known_error": "In our tests of r²SCAN on nine mostly stiff crystals without moments, the gap's dE/d ln V was on average 1.0 eV from the measured one and its dE/dP 7 meV per GPa, though a soft crystal's error per GPa can be many times that, and those tests say nothing of a magnet's slopes."}, "notes": ["The remaining notes are on the crystal's structure and ground state.", "In our tests on oxides, the gap in r²SCAN with a U missed measured ones by 0.5 eV on average, and was about as often too wide as too narrow.", "r²SCAN+U can choose the wrong magnetic order, or give one to a crystal that really has none."], "caution": "Some of these results are doubtful; see the notes after them.", "values": {"gap_slope_with_pressure_meV_per_GPa": null, "gap_slope_with_log_volume_eV": null, "least_direct_gap_slope_with_log_volume_eV": null, "log_moment_slope_with_log_volume": null, "hydrostatic_bulk_modulus_GPa": null}, "structure": {"cell": {"a": 5.146, "b": 5.081, "c": 7.279, "alpha": 67.93, "beta": 68.33, "gamma": 83.43}, "sites": [["Cr", "1a", 0, 0, 0], ["Cr", "1g", 0, 0.5, 0.5], ["S", "2i", 0.3577, 0.0674, 0.2627], ["O", "2i", 0.2383, 0.1972, 0.4252], ["O", "2i", 0.2131, 0.1684, 0.1079], ["O", "2i", 0.3445, 0.8452, 0.8451], ["O", "2i", 0.3344, 0.7544, 0.3667], ["F", "2i", 0.0598, 0.3523, 0.7643]], "relaxed_in": "r²SCAN+U (U = 1 eV on Cr)", "starting_structure": "a calculated one from the Open Quantum Materials Database"}, "ground_state": {"method": "r²SCAN+U", "program": "dft", "energy_above_hull_meV_per_atom": 0, "band_gap_eV": 3.22, "magnetic_order": "antiferromagnetic"}, "notes_on_the_results": {"notes": ["Under pressure the structure rearranges, with atoms moving by up to 0.23 Å, so the numbers that follow may be far off, and don't count as results. With 2% less and more volume (steps of 0.02 in ln V), and the shape and atoms relaxed, in the same magnetic order, the pressure changes by +1.35 and −0.63 GPa, which is a bulk modulus of 49.5 GPa. Each 1% of volume changes a by 0.39%, b by 0.46% and c by 0.63%, and the angles too. The r²SCAN+U gap changes by +48 meV when squeezed and by −106 meV when stretched. Those make no single slope. The squeezed side alone gives a dE/d ln V of −2.40 eV and the stretched side −5.31, and neither counts as a result. The least direct gap changes by +67 meV when squeezed and by −111 meV when stretched. Those make no single slope. The squeezed side alone gives a dE/d ln V of −3.36 eV and the stretched side −5.56, and neither counts as a result. The integral of the spin density's size, which is 0.44 μB per atom, changes by −0.03% when squeezed and by +0.05% when stretched, so d ln m/d ln V is 0.02."]}, "run_times": {"this_property": ["r²SCAN+U relaxation in a fixed cell, 11 runs (28 atoms, 140 k-points, spin-polarised): from 63 s (5 steps) to 91 s (6 steps) on 16 vCPUs (AMD EPYC), summing to 14 min.", "r²SCAN+U single point with band energies, 3 runs (28 atoms, 140 k-points, spin-polarised): from 37 s to 38 s (both of those: bands at 69 k-points) on 16 vCPUs (AMD EPYC), summing to 1.9 min.", "Together these used 4.3 vCPU-hours."]}}